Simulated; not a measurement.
{"formula": "RbNaMoS4", "space_group": "P2_1/m", "property": "orbital make-up of the electronic states", "method": {"name": "r²SCAN+rVV10, with Löwdin's projections of the states", "program": "our DFT code", "known_error": "In our tests on 61 crystals, our DFT code and VASP agreed within 0.05 eV on a centre and 1 point on a share nine times in ten, but another choice of orbitals often changes a share by 10 to 60% of itself, and typically moves a centre by 0.1 eV, or by 0.3 for an early metal's d and 0.7 for a metal's p."}, "notes": ["Our DFT code projects the states on free atoms' orbitals, made orthogonal by Löwdin's method, and our own script averages over energy, so counts and shares are approximate.", "A shell's centre is the mean energy of the middle 80% of its filled states, over all its element's atoms, and its marks are the means around their 10% and 90% points. Its count includes its share of the bonds, so a formally empty shell has one too.", "Energies are from the valence-band top, and states are counted down to −17 eV. A shell may have gaps between its marks, so its centre is a mean and needn't be a level. Weight in a distant band can pull a mark far out, and the centre too.", "The shares of the highest filled and the lowest empty state are means over any states that are degenerate with them. Those within 0.3 eV can differ, since a flatter band nearby can outweigh that state.", "The rest of the states lies in shells that aren't named, such as most elements' outer s, or in no orbital, as between the atoms. Most metals' empty p shells aren't projected on, so their neighbours' counts and shares take in part of that weight.", "These states are calculated without spin–orbit coupling, which would split Rb 4p.", "The remaining notes are on the crystal's structure and ground state.", "The gap in r²SCAN+rVV10 is typically 20 to 30% too narrow, by our tests."], "structure": {"cell": {"a": 6.498, "b": 6.86, "c": 9.016, "beta": 108.7}, "sites": [["Rb", "2e", 0.2168, 0.25, 0.4264], ["Na", "2e", 0.2723, 0.25, 0.9556], ["Mo", "2e", 0.7016, 0.25, 0.8155], ["S", "2e", 0.8983, 0.25, 0.0609], ["S", "2e", 0.9021, 0.25, 0.6597], ["S", "4f", 0.5132, 0.0045, 0.2311]], "relaxed_in": "r²SCAN+rVV10", "starting_structure": "a calculated one from the Alexandria database"}, "values": {"filled_shells": {"Rb 4p": {"electrons_per_atom": 6.0, "centre_eV": -9.88, "lower_mark_eV": -10.0, "upper_mark_eV": -9.8}, "Mo 4d": {"electrons_per_atom": 4.9, "centre_eV": null, "lower_mark_eV": null, "upper_mark_eV": -2.4}, "S 3p": {"electrons_per_atom": 4.6, "centre_eV": -1.77, "lower_mark_eV": -3.2, "upper_mark_eV": -0.3}}, "shares_within_0.3_eV_of_the_valence_band_top_percent": {"S 3p": 98, "Mo 4d": 1, "the rest": 1}, "shares_within_0.3_eV_of_the_conduction_band_bottom_percent": {"Mo 4d": 55, "S 3p": 34, "the rest": 11}, "shares_of_the_highest_filled_state_percent": {"S 3p": 99, "the rest": 1}, "shares_of_the_lowest_empty_state_percent": {"Mo 4d": 57, "S 3p": 30, "the rest": 12}}, "ground_state": {"method": "r²SCAN+rVV10", "program": "our DFT code", "energy_above_hull_meV_per_atom": 33, "magnetic_order": "none"}, "notes_on_the_results": {"notes": ["Part of Mo 4d lies far down, among the s bands, which pull its lower mark down to −7.6 eV, and can pull its centre too, which comes out at −3.07 eV, so neither is given as a value.", "The highest energy at which Rb 4p holds most of the states is −9.79 eV, and the next band begins 6.15 eV above that."]}, "run_times": {"this_property": ["Our DFT code, r²SCAN+rVV10 single point with density of states (14 atoms, 48 k-points, 504-point k-mesh for the density of states): 59 s on 16 vCPUs (Intel Xeon)."]}}